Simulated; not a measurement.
{"formula": "C12H18Dy2N2NiO20", "space_group": "P-1", "property": "effective masses", "method": {"name": "r²SCAN+U+rVV10 without spin–orbit coupling or phonons, as the bare bands' conductivity masses, averaged over each edge's carriers at 300 K", "program": "Our DFT code and BoltzTraP2 26.3.1"}, "notes": ["A carrier's mass is the harmonic mean over directions.", "The distance to the next band is the least at one k-point, among the states within 0.1 eV of the edge.", "A density-of-states mass is that of one band with both spins which would hold as many carriers.", "Real 4f levels, which are left out, can lie within the gap, and then take the place of a band edge.", "The moments are held in their order, which a real crystal may have lost at 300 K. Another order, even of nearly the same energy, can halve or double a heavy mass.", "Values are capped at 50 mₑ. A heavier mass is only rough, and the interpolation's noise can make it far too light.", "These masses can depend strongly on the U, and with the same U two codes differed by a quarter in one of our tests. Real carriers in such a crystal may hop as small polarons, which are left out.", "Coordinates of k are in the reciprocal axes of the conventional cell.", "The remaining notes are on the crystal's structure and ground state.", "Dy is calculated as trivalent, with its 4f electrons held in the core, so their moment and levels are left out. Its PAW file is pslibrary's, regenerated with an added f projector that was set by agreement with VASP.", "In our tests on oxides of divalent Mn or Ni, the gap in r²SCAN with a U was mostly too narrow, by up to 1.8 eV.", "r²SCAN+U+rVV10 can choose the wrong magnetic order, or give one to a crystal that really has none."], "caution": "Some of these results are doubtful; see the notes after them.", "structure": {"cell": {"a": 7.282, "b": 8.289, "c": 9.703, "alpha": 80.05, "beta": 84.28, "gamma": 84.54}, "sites": [["N", "2i", 0.098, 0.056, 0.1779], ["H", "2i", 0.0102, 0.9843, 0.3949], ["H", "2i", 0.1184, 0.1764, 0.1725], ["H", "2i", 0.1508, 0.8851, 0.7057], ["H", "2i", 0.1597, 0.3556, 0.3186], ["H", "2i", 0.2505, 0.2496, 0.4478], ["H", "2i", 0.2728, 0.8717, 0.2942], ["H", "2i", 0.3829, 0.0446, 0.2074], ["H", "2i", 0.3837, 0.7183, 0.8788], ["H", "2i", 0.4567, 0.3213, 0.2404], ["Dy", "2i", 0.3131, 0.4017, 0.7894], ["Ni", "1a", 0, 0, 0], ["C", "2i", 0.0453, 0.9881, 0.708], ["C", "2i", 0.0584, 0.4614, 0.0612], ["C", "2i", 0.139, 0.1348, 0.7316], ["C", "2i", 0.2784, 0.9623, 0.1977], ["C", "2i", 0.348, 0.8676, 0.0807], ["C", "2i", 0.4083, 0.5474, 0.4757], ["O", "2i", 0.0204, 0.5446, 0.8164], ["O", "2i", 0.106, 0.1828, 0.8504], ["O", "2i", 0.2202, 0.4078, 0.0299], ["O", "2i", 0.2474, 0.8622, -0.0169], ["O", "2i", 0.2486, 0.2073, 0.6388], ["O", "2i", 0.2575, 0.271, 0.3455], ["O", "2i", 0.2745, 0.5533, 0.5665], ["O", "2i", 0.4102, 0.6109, 0.3484], ["O", "2i", 0.4247, 0.6458, 0.8104], ["O", "2i", 0.5077, 0.7963, 0.086]], "relaxed_in": "r²SCAN+U+rVV10 (U = 2.4 eV on Ni)", "starting_structure": "a measured one from the Crystallography Open Database"}, "values": {"electron_mass_mₑ": "over 50", "electron_masses_by_direction_mₑ": {"at 11° from [101]": "over 50", "at 24° from the normal to the bc plane": "over 50", "at 7° from the normal to the ac plane": "over 50"}, "electron_density_of_states_mass_mₑ": 16, "effective_density_of_conduction_states_at_300_K_per_cm3": 1.7e+21, "conduction_bottom_at": "zone-boundary point k = (0.5, 0.5, 0.5)", "distance_to_the_next_conduction_band_of_its_spin_eV": 0.32, "distance_to_the_conduction_bottom_of_the_other_spin_eV": 0.0, "hole_mass_mₑ": 11, "hole_masses_by_direction_mₑ": {"along c": 3.7, "at 19° from [1−10]": "over 50", "at 21° from a": "over 50"}, "hole_density_of_states_mass_mₑ": 7.1, "effective_density_of_valence_states_at_300_K_per_cm3": 4.7e+20, "valence_top_at": "zone-boundary point k = (0.5, 0, 0.5)", "distance_to_the_next_valence_band_of_its_spin_eV": 0.45, "distance_to_the_valence_top_of_the_other_spin_eV": 0.55}, "ground_state": {"method": "r²SCAN+U+rVV10", "program": "our DFT code", "energy_above_hull_meV_per_atom": 108, "magnetic_order_without_4f_moments": "ferromagnetic", "kind_of_order_is_decided_in_this_method": false}, "notes_on_the_results": {"notes": ["The conduction band comes within 0.02 eV of its bottom at the zone-boundary point k = (0.5, 0, 0.5) too.", "Electrons, whose edge lies at the zone-boundary point k = (0.5, 0.5, 0.5): 71 mₑ at 11° from [101], 120 at 24° from the normal to the bc plane and 300 at 7° from the normal to the ac plane, with a harmonic mean of 120. Their band comes within 0.02 eV of that edge at the zone-boundary point k = (0.5, 0, 0.5), where the gap counts as direct. Their density-of-states mass, that of one band with both spins which would hold as many carriers as all their valleys do, is 16.5 mₑ. At the edge's own wavevector, the next band of its spin lies 0.38 eV higher. Among the states within 0.1 eV of the edge, that vertical distance falls to about 0.32 eV. The other spin's edge lies at about the same level.", "Holes, whose edge lies at the zone-boundary point k = (0.5, 0, 0.5): 3.66 mₑ along c, 180 at 19° from [1−10] and 420 at 21° from a, with a harmonic mean of 10.7. Their density-of-states mass, that of one band with both spins which would hold as many carriers as all their valleys do, is 7.05 mₑ. At the edge's own wavevector, the next band of its spin lies 0.54 eV lower. Among the states within 0.1 eV of the edge, that vertical distance falls to about 0.45 eV. The other spin's edge lies about 0.55 eV lower.", "The remaining notes are on the crystal's structure and ground state.", "The magnetic order is undecided, since the lowest states are too close to rank with confidence. The spins lie 7.3 Å or more apart and hardly couple, so they would be paramagnetic at all but the lowest temperatures."], "on_the_method": {"known_error": "We have no test on magnets or on bands as narrow as its electrons' and holes', whose masses depend strongly on the functional and the U, and whose real carriers often hop as small polarons."}}, "run_times": {"this_property": ["Our DFT code, r²SCAN+U+rVV10 single point with band energies, 4 runs (55 atoms, 90 k-points, spin-polarised): from 93 s (bands at 51 k-points) to 3.9 min (bands at 320 k-points) on 16 vCPUs (AMD EPYC), summing to 12 min.", "BoltzTraP2, band interpolation and Boltzmann transport (55 atoms, 5 bands, 319 irreducible k-points): 3 s on 4 vCPUs (Intel Xeon).", "Together these used 3.1 vCPU-hours."]}}